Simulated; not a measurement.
{"formula": "Rh9PdPt2", "space_group": "P4/mmm", "property": "electric field gradients and quadrupole couplings", "method": {"name": "r²SCAN", "program": "dft", "known_error": "In our tests on 74 crystals, none a known magnet or with a U, 83 quadrupole couplings lay typically 10% from the measured ones, but small ones can be far off, and in four salts with nearly degenerate d orbitals Fe's Mössbauer splittings were mostly 1.6 to 3 times too large."}, "notes": ["Spin–orbit coupling is left out, which can move the gradients at and beside Pt. In our tests it moved some heavy elements' by next to nothing, and Bi's in Bi₂Se₃ by over half.", "The gradients are those of the magnetic state, whose order, uneven filling of the orbitals or slight distortion can give a site a gradient or an asymmetry that the structure's symmetry forbids.", "The remaining notes are on the crystal's structure and ground state.", "The magnetic orders were compared without spin–orbit coupling, which is strong on Rh, and can change which is lowest."], "caution": "Some of these results are doubtful; see the notes after them.", "values": {"sites": null}, "structure": {"cell": {"a": 3.832, "c": 11.496}, "sites": [["Rh", "1a", 0, 0, 0], ["Rh", "2e", 0, 0.5, 0.5], ["Rh", "2g", 0, 0, 0.333], ["Rh", "4i", 0, 0.5, 0.167], ["Pd", "1c", 0.5, 0.5, 0], ["Pt", "2h", 0.5, 0.5, 0.3333]], "relaxed_in": "r²SCAN", "starting_structure": "a calculated one from the Alexandria database"}, "ground_state": {"method": "r²SCAN", "program": "dft", "energy_above_hull_meV_per_atom": 38, "magnetic_order": "ferromagnetic", "kind_of_order_is_decided_in_this_method": false}, "notes_on_the_results": {"notes": ["The gradients are for atoms at rest. Vzz is the tensor's principal value of largest size, in 10²¹ V/m², and η its asymmetry. A site's number counts its element's sites in the structure's order. None is given as a value, since a gradient at Pt didn't settle.", "The gradient at Pt didn't settle, since its Vzz of about +0.11 changes by 0.08 on a coarser mesh of k-points.", "Vzz at other sites: Rh1 +0.64, Rh2 −0.03 (with η = 0.98, so of unsure sign), Rh3 +0.43, Rh4 +0.61, Pd +0.02. Vzz at Rh1, Rh2 and Pd is unsure, since it changes much with the k-points.", "At another element's site that isn't called unsure, a coarser mesh of k-points may change the gradient by up to a quarter, or by 0.04 × 10²¹ V/m² where it is small.", "The remaining notes are on the crystal's structure and ground state.", "The magnetic order is undecided, since the lowest states are too close to rank with confidence. DFT often gives a metal weak moments that the real one lacks, so this one's may not be real."]}, "run_times": {"this_property": ["r²SCAN single point with electric field gradients, 2 runs (12 atoms, spin-polarised, 800 eV cutoff): 77 s (486 k-points) and 3.1 min (1,152 k-points) on 16 vCPUs (Intel Xeon)."]}}